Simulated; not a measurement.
{"formula": "Zr2Ni2As3", "space_group": "C2/m", "property": "band gap", "method": {"name": "HSE06, without phonons or spin–orbit coupling", "program": "dft", "known_error": "In our tests HSE06 closed several narrow gaps, of up to 0.3 eV, and an optical one of 0.75 eV. A zero can also be false where the real crystal has a lower symmetry."}, "values": {"band_gap_eV": 0.0}, "structure": {"cell": {"a": 13.812, "b": 3.777, "c": 10.681, "beta": 122.97}, "sites": [["Zr", "4i", 0.0905, 0, 0.4399], ["Zr", "4i", 0.241, 0, 0.8485], ["Ni", "4i", 0.0953, 0, 0.1748], ["Ni", "4i", 0.4507, 0, 0.1857], ["As", "4i", 0.1054, 0, 0.9651], ["As", "4i", 0.3321, 0, 0.6753], ["As", "4i", 0.398, 0, 0.3572]], "relaxed_in": "r²SCAN", "starting_structure": "a calculated one from the Alexandria database"}, "ground_state": {"method": "r²SCAN", "program": "dft", "energy_above_hull_meV_per_atom": 37, "band_gap_eV": 0.0, "magnetic_order": "none"}, "run_times": {"this_property": ["HSE06 single point with band energies (14 atoms, 81 k-points, bands at 15 k-points): 5.4 min on 16 vCPUs (AMD EPYC)."]}}